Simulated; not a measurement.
{"stack_from_the_bottom_up": "Mo(110) | about 10 Å of melt-quenched Ta3SiN2 | Mo(110)", "subject": "The electrical resistance and the adhesion of a thin melt-quenched film between two conductors, as at the floor of a via in a chip's wiring.", "series": ["Conductors on both sides of about 10 Å of melt-quenched Ta3SiN2 (what changes is the conductor)", "Liners between two crystals of Mo(110) (what changes is the liner, which is one sheet, a film of about 1 nm, or a few such films)"], "method": {"structure": "Plane-wave PAW r²SCAN in our DFT code, at 0 K, with a smooth cutoff centred on 510 eV and no spin–orbit coupling. The slab has 180 atoms and 84 Å², with vacuum beyond it and a dipole correction. Its crystals share one plane lattice, at which each bulk was relaxed along the normal. Each lead's outer planes keep that bulk's spacing, and the upper ones move as one block. The rest was relaxed with 10 k-points in the plane and 0.2 eV of Gaussian smearing, without spin.", "search": "The film's atoms were placed at random and heated to 4750 K between frozen leads, at a chosen density, on the learned potential PET-MAD-XS. It was cooled at once or within up to 7 ps (with every mass set to 40 u), and then briefly warmed to 700 K with the leads and its thickness free. Of 45 such quenches, PET-MAD picked the lowest that kept both leads whole and were nowhere much ordered, or else the least ordered. r²SCAN relaxed 3, which can order one further, and its lowest is given. So they're small samples of a very fast quench, chosen against order, and neither the film's lowest form nor a deposited film.", "resistance": "Landauer transmission at zero bias between two semi-infinite perfect crystals, from plane-wave PAW DFT in our DFT code, in r²SCAN, PBEsol and LAK (the meta-GGA of Lebeda, Aschebrock and Kümmel), all on one structure. The junction's potential comes from a slab of 300 atoms, with about 15 Å or more of each crystal, k-points that span 38 Å or more, a Gaussian smearing of 0.1 eV and no search for lower electronic states. Each crystal's potential comes from a bulk run of its own. The plane waves fade out smoothly around 510 eV in r²SCAN, 480 eV in PBEsol and 570 eV in LAK. The conductance per area, G, is averaged over the electrons' energies at 300 K, with the atoms at rest, and is summed over 62 inequivalent k-points in r²SCAN, on a fixed mesh of 12×10. With G₁ and G₂ the perfect crystals' ballistic conductances, the specific resistance is 1/G − (1/G₁ + 1/G₂)/2, a formula that takes the arriving electrons' directions to be randomised. 1 fΩ m² is 10⁻¹⁵ Ω m².", "adhesion": "The stack is parted at the weakest rigid cut that was found, which may run through the film, along one of its faces or just inside a lead. The rigid work of separation leaves each half's atoms as they were. The potentials ranked 67 partings, and r²SCAN their best 3. The relaxed work is the same cut's, and is lowered by any energy that the quenched film frees by rearranging, so that cut or another may relax to much less. The whole film is also parted rigidly from each lead, which strips off any of its light atoms that have bonded to that lead, and can leave one with no neighbour. Each half keeps the stack's plane lattice, and for the relaxed work was shaken and relaxed by r²SCAN, with no search for reconstructions. The energies are single points with 22 k-points and 0.15 eV of smearing, extrapolated to none, each with a search for lower electronic states, which tries other magnetic orders in r²SCAN only. PBEsol and RPBE use r²SCAN's structures, scaled evenly to their own mean volume of the two leads."}, "checks_and_errors": {"resistance": "This method missed its lab check. On sharp joins of 27 pairs of elemental metals, the main method differed from the resistances measured in cold, mostly sputtered multilayers by a factor of 1.8 on average, with 16 too high, and several off by over threefold. A magnet counted by a quarter of the sum of its two spins' resistances. Without the 4 pairs that mix most in those samples the mean factor was 1.6. Where two pairs' measurements differ by over 75%, it ordered them rightly 83% of the time. Through a layer of h-BN it was many orders of magnitude under the one measurement, whose transferred sheet may not have been in clean contact. We found no usable measurement for a conducting liner, a residue or a compound's join. As a second code, SIESTA with TBtrans repeated 88 of our smaller junctions in PBEsol, on the same structures and by the same formula. Of those, 53 had a liner or residue, and 81 were drawn at random. It gave no result on 2 more. It hadn't finished 2 more. Our DFT code's whole resistance differed from SIESTA's by a median 1.9%, and by at most 17%.", "adhesion": "Works of adhesion missed our lab check, on 12 similar pairs, nearly all with Cu. Clean cells at 0 K differed from the measurements, most of which were made hot, by 99% of their size on average (10 too high).", "our_tests_of_these_stacks": "In 12 stacks without a quenched film, longer leads with refined k-points moved the resistance by under 4%, but by 9% through graphene, and in eight denser k-points moved the work by under 1%. The other samples show how much the arrangement matters. No wider repeat or slower quench was tried.", "limits": "Each sample is one small periodic patch, whose atoms are at rest. Semilocal functionals can make an oxide or a nitride conduct too well."}, "layers_in_r²SCAN": {"lower Mo": {"crystal": "bcc", "surface_cells": 12, "principal_strains_in_the_plane_percent": [0.0, 0.0], "strain_along_the_normal_percent": 0.0}, "Ta3SiN2": {"atoms": {"Ta": 30, "Si": 10, "N": 20}, "atoms_per_nm2": 71.2, "range_of_their_heights_A": 9.31}, "upper Mo": {"crystal": "bcc", "surface_cells": 12, "principal_strains_in_the_plane_percent": [0.0, 0.0], "strain_along_the_normal_percent": 0.0, "least_angle_between_its_closest_rows_and_those_of_the_crystal_below_deg": 0}}, "resistance": {"by_method": {"r²SCAN": {"specific_resistance_fOhm_m2": 3.78, "conductance_per_fOhm_m2": 0.2154, "perfect_crystal's_ballistic_conductance_per_fOhm_m2": 1.16, "percent_of_channels_reflected": 81.4, "change_in_the_resistance_on_every_other_k_point_percent": 0.3}, "PBEsol": {"specific_resistance_fOhm_m2": 3.54, "conductance_per_fOhm_m2": 0.2288, "perfect_crystal's_ballistic_conductance_per_fOhm_m2": 1.2, "percent_of_channels_reflected": 80.9, "change_in_the_resistance_on_every_other_k_point_percent": 0.0}, "LAK": {"specific_resistance_fOhm_m2": 3.99, "conductance_per_fOhm_m2": 0.2048, "perfect_crystal's_ballistic_conductance_per_fOhm_m2": 1.12, "percent_of_channels_reflected": 81.6, "change_in_the_resistance_on_every_other_k_point_percent": -0.4}}, "range_across_methods_as_percent_of_their_mean": 12.0, "what_it_adds_to_a_via_of_10_by_10_nm_in_r²SCAN_ohm": 37.8}, "adhesion": {"the weakest cut": {"rigid_work_of_separation_J_m2": {"r²SCAN": 5.08, "PBEsol": 5.23, "RPBE": 4.25}, "relaxed_work_of_separation_J_m2": {"r²SCAN": 3.15, "PBEsol": 3.54, "RPBE": 2.52}, "where": "The cut leaves 15 Ta + 11 N + 4 Si of the film below it and 15 Ta + 9 N + 6 Si above.", "work_functions_of_the_relaxed_faces_in_r²SCAN_eV": {"lower half": 3.95, "upper half": 4.02}}, "lower Mo | Ta3SiN2": {"rigid_work_of_parting_the_whole_film_from_that_lead_J_m2": {"r²SCAN": 5.44, "PBEsol": 5.62, "RPBE": 4.71}}, "Ta3SiN2 | upper Mo": {"rigid_work_of_parting_the_whole_film_from_that_lead_J_m2": {"r²SCAN": 5.42, "PBEsol": 5.62, "RPBE": 4.64}}}, "other_samples": [{"r²SCAN_energy_over_the_given_form_J_m2": 0.516, "r²SCAN_specific_resistance_fOhm_m2": 3.45, "r²SCAN_rigid_work_of_separation_J_m2": 4.2, "r²SCAN_relaxed_work_of_separation_J_m2": 2.79, "notes": ["The film is disordered, apart from any layering.", "The cut leaves 24 Ta + 15 N + 6 Si of the film below it and 6 Ta + 5 N + 4 Si above.", "As the halves relaxed, 5 of the film's 60 atoms moved by over 0.5 Å, and the furthest went 1.2 Å."]}, {"r²SCAN_energy_over_the_given_form_J_m2": 0.557, "r²SCAN_specific_resistance_fOhm_m2": 3.24, "r²SCAN_rigid_work_of_separation_J_m2": 4.6, "r²SCAN_relaxed_work_of_separation_J_m2": 3.76, "notes": ["The film is disordered, apart from any layering.", "The cut leaves 1 N of the film below it and 30 Ta + 19 N + 10 Si above.", "As the halves relaxed, 2 of the film's 60 atoms moved by over 0.5 Å, and the furthest went 0.8 Å."]}], "with_copper_for_comparison": {"Cu(111) | about 10 Å of melt-quenched Ta3SiN2 | Cu(111)": {"specific_resistance_fOhm_m2": {"r²SCAN": 2.6, "PBEsol": 2.48, "LAK": 2.68}, "rigid_work_of_separation_J_m2": {"r²SCAN": 2.78, "PBEsol": 2.98, "RPBE": 2.13}, "notes": ["The cut parts the whole film cleanly from the lower lead."]}}, "bonds_and_charges_in_r²SCAN": {"Ta3SiN2": {"its_atoms": {"N": {"atoms": 20, "mean_bader_charge_e": -1.7}, "Ta": {"atoms": 30, "mean_bader_charge_e": 1.33}, "Si": {"atoms": 10, "mean_bader_charge_e": -0.81}}, "their_neighbours": {"N-N": {"shortest_A": 2.52}, "N-Si": {"shortest_A": 1.87, "within_2.18_A": {"for_each_atom": 0.1, "mean_A": 1.87}}, "N-Mo": {"shortest_A": 2.03, "within_2.59_A": {"for_each_atom": 0.5, "mean_A": 2.11}}, "N-Ta": {"shortest_A": 1.98, "within_2.59_A": {"for_each_atom": 4.5, "mean_A": 2.17}}, "Si-N": {"shortest_A": 1.87, "within_2.18_A": {"for_each_atom": 0.1, "mean_A": 1.87}}, "Si-Si": {"shortest_A": 2.4, "within_2.66_A": {"for_each_atom": 0.4, "mean_A": 2.41}}, "Si-Mo": {"shortest_A": 2.41, "within_3.07_A": {"for_each_atom": 2.8, "mean_A": 2.7}}, "Si-Ta": {"shortest_A": 2.46, "within_3.07_A": {"for_each_atom": 5.0, "mean_A": 2.71}}, "Ta-N": {"shortest_A": 1.98, "within_2.59_A": {"for_each_atom": 3.0, "mean_A": 2.17}}, "Ta-Si": {"shortest_A": 2.46, "within_3.07_A": {"for_each_atom": 1.7, "mean_A": 2.71}}, "Ta-Mo": {"shortest_A": 2.63, "within_3.48_A": {"for_each_atom": 1.7, "mean_A": 3.07}}, "Ta-Ta": {"shortest_A": 2.71, "within_3.48_A": {"for_each_atom": 6.9, "mean_A": 3.09}}}, "the_leads'_atoms_that_it_touches_beyond_that_range": {"Mo": {"atoms": 24, "mean_bader_charge_e": 0.07}}}, "the leads' deeper relaxed planes": {"lower Mo": {"Mo": {"atoms": 24, "mean_bader_charge_e": 0.02}}, "upper Mo": {"Mo": {"atoms": 24, "mean_bader_charge_e": 0.02}}}, "net_bader_charge_e_per_nm2": {"lower Mo": 0.7, "Ta3SiN2": -2.7, "upper Mo": 1.9}}, "notes": ["The film is disordered, apart from any layering: in its most ordered slice of 16 heavy atoms, the strongest Bragg peak off the normal has 0.80 of a lattice's amplitude, against 0.70 for random places.", "Of its 20 N atoms, the lower lead bonds to 1 and the upper to 2.", "As the halves relaxed, 15 of the film's 60 atoms moved by over 0.5 Å, and the furthest went 1.7 Å.", "r²SCAN found moments of up to 0.5 μB in the rigid lower half and 0.5 μB in the rigid upper half, counting the slab's far faces.", "RPBE found moments of up to 0.2 μB in the rigid lower half and 0.3 μB in the rigid upper half, counting the slab's far faces."], "structure": {"about": "The relaxed slab. Its first 24 atoms and its next 24 are perfect crystal, which the lower and the upper lead continue.", "cell_A": [[8.9117, 0.0, 0.0], [-4.4559, 9.4523, 0.0], [0.0, 0.0, 43.0]], "atoms_A": [["Mo", 4.456, 3.151, 8.728], ["Mo", 6.684, 1.575, 8.728], ["Mo", 0.0, 0.0, 8.728], ["Mo", -2.228, 7.877, 8.728], ["Mo", 0.0, 6.302, 8.728], ["Mo", 2.228, 4.726, 8.728], ["Mo", 2.228, 1.575, 8.728], ["Mo", 4.456, 0.0, 8.728], ["Mo", 2.228, 7.877, 8.728], ["Mo", 4.456, 6.302, 8.728], ["Mo", -2.228, 4.726, 8.728], ["Mo", 0.0, 3.151, 8.728], ["Mo", 4.456, 1.575, 6.5], ["Mo", 6.684, 0.0, 6.5], ["Mo", 4.456, 7.877, 6.5], ["Mo", -2.228, 6.302, 6.5], ["Mo", 0.0, 4.726, 6.5], ["Mo", 2.228, 3.151, 6.5], ["Mo", 2.228, 0.0, 6.5], ["Mo", 0.0, 7.877, 6.5], ["Mo", 2.228, 6.302, 6.5], ["Mo", 4.456, 4.726, 6.5], ["Mo", 6.684, 3.151, 6.5], ["Mo", 0.0, 1.575, 6.5], ["Mo", -1.363, 4.487, 34.033], ["Mo", 0.865, 2.912, 34.033], ["Mo", 3.093, 1.336, 34.033], ["Mo", 0.865, 9.213, 34.033], ["Mo", 3.093, 7.638, 34.033], ["Mo", 5.321, 6.063, 34.033], ["Mo", 5.321, 2.912, 34.033], ["Mo", 7.549, 1.336, 34.033], ["Mo", -3.591, 9.213, 34.033], ["Mo", -1.363, 7.638, 34.033], ["Mo", 0.865, 6.063, 34.033], ["Mo", 3.093, 4.487, 34.033], ["Mo", -1.363, 6.063, 36.261], ["Mo", 0.865, 4.487, 36.261], ["Mo", 3.093, 2.912, 36.261], ["Mo", 5.321, 1.336, 36.261], ["Mo", 3.093, 9.213, 36.261], ["Mo", -3.591, 7.638, 36.261], ["Mo", 5.321, 4.487, 36.261], ["Mo", -1.363, 2.912, 36.261], ["Mo", 0.865, 1.336, 36.261], ["Mo", -1.363, 9.213, 36.261], ["Mo", 0.865, 7.638, 36.261], ["Mo", 3.093, 6.063, 36.261], ["Mo", 4.476, 7.874, 15.294], ["Mo", -2.189, 6.352, 15.403], ["Mo", 0.009, 4.553, 15.506], ["Mo", 2.336, 3.149, 15.568], ["Mo", 4.467, 1.558, 15.506], ["Mo", 2.235, 9.432, 15.387], ["Mo", 2.264, 6.256, 15.411], ["Mo", 4.48, 4.804, 15.405], ["Mo", 6.578, 3.157, 15.382], ["Mo", -0.026, 1.554, 15.361], ["Mo", 2.234, 0.017, 15.518], ["Mo", 0.012, 7.879, 15.267], ["Mo", 4.464, 6.286, 13.161], ["Mo", -2.208, 4.753, 13.194], ["Mo", 0.016, 3.155, 13.18], ["Mo", 2.227, 1.564, 13.26], ["Mo", 4.453, 0.025, 13.178], ["Mo", 2.238, 7.87, 13.144], ["Mo", 2.222, 4.706, 13.222], ["Mo", 4.436, 3.141, 13.195], ["Mo", 6.678, 1.59, 13.195], ["Mo", 4.45, 9.439, 13.137], ["Mo", -2.23, 7.899, 13.174], ["Mo", 0.025, 6.291, 13.154], ["Mo", 4.456, 4.718, 10.972], ["Mo", 6.684, 3.147, 10.964], ["Mo", 0.005, 1.576, 10.963], ["Mo", 2.232, -0.006, 10.96], ["Mo", -0.004, 7.88, 10.955], ["Mo", 2.234, 6.293, 10.954], ["Mo", 2.226, 3.146, 10.967], ["Mo", 4.448, 1.577, 10.972], ["Mo", 6.676, -0.006, 10.945], ["Mo", 4.46, 7.872, 10.951], ["Mo", -2.225, 6.297, 10.953], ["Mo", 0.005, 4.723, 10.958], ["Mo", 3.007, 9.191, 27.423], ["Mo", -3.508, 7.702, 27.267], ["Mo", -1.331, 6.014, 27.34], ["Mo", 0.883, 4.373, 27.232], ["Mo", 3.163, 2.96, 27.419], ["Mo", 5.348, 1.331, 27.282], ["Mo", 0.879, 7.616, 27.369], ["Mo", 3.047, 6.102, 27.469], ["Mo", 5.321, 4.564, 27.341], ["Mo", 7.434, 2.869, 27.363], ["Mo", 0.976, 1.274, 27.188], ["Mo", -1.249, 9.156, 27.416], ["Mo", 7.575, 1.339, 29.529], ["Mo", -3.594, 9.21, 29.585], ["Mo", -1.363, 7.619, 29.575], ["Mo", 0.856, 6.048, 29.582], ["Mo", 3.084, 4.491, 29.601], ["Mo", 5.312, 2.916, 29.592], ["Mo", 0.861, 9.214, 29.62], ["Mo", 3.111, 7.661, 29.6], ["Mo", 5.317, 6.066, 29.587], ["Mo", -1.354, 4.493, 29.531], ["Mo", 0.869, 2.908, 29.548], ["Mo", 3.101, 1.321, 29.56], ["Mo", -1.364, 2.914, 31.801], ["Mo", 0.871, 1.336, 31.785], ["Mo", -1.371, 9.209, 31.809], ["Mo", 0.864, 7.635, 31.799], ["Mo", 3.087, 6.057, 31.816], ["Mo", 5.329, 4.482, 31.796], ["Mo", 5.327, 1.334, 31.789], ["Mo", 3.092, 9.213, 31.819], ["Mo", -3.586, 7.634, 31.805], ["Mo", -1.365, 6.062, 31.806], ["Mo", 0.854, 4.48, 31.795], ["Mo", 3.087, 2.907, 31.805], ["N", -0.8, 2.999, 16.705], ["Ta", 3.242, 6.443, 20.197], ["Ta", 5.034, 7.722, 21.961], ["Ta", 4.084, 5.358, 23.045], ["N", 1.644, 2.839, 22.537], ["Si", -1.871, 5.368, 17.701], ["Ta", 0.374, 9.432, 20.75], ["Ta", 1.388, 2.994, 24.567], ["Ta", -1.018, 3.319, 20.129], ["Ta", 3.478, 9.383, 19.841], ["Ta", 2.367, 8.115, 22.499], ["N", 0.388, 1.576, 20.181], ["N", -4.328, 9.181, 26.014], ["Ta", -2.565, 9.292, 19.409], ["Si", 5.719, 6.221, 25.127], ["Ta", 4.885, 3.707, 20.692], ["Ta", -0.076, 9.067, 17.788], ["Ta", 7.169, 3.59, 22.754], ["Ta", 2.221, 4.823, 17.945], ["Ta", 0.231, 1.229, 22.301], ["N", 0.014, 2.643, 25.989], ["Si", 6.193, 1.102, 22.847], ["N", 5.01, 3.504, 22.835], ["Si", -1.812, 9.055, 22.049], ["Ta", 3.554, 1.789, 22.916], ["N", 4.982, 7.711, 19.889], ["N", 2.301, 6.324, 23.621], ["N", 6.112, 2.998, 19.194], ["N", 4.299, 8.958, 23.521], ["Si", 3.233, 1.397, 25.515], ["Ta", 0.052, 6.26, 19.725], ["N", 2.937, 4.663, 21.344], ["Ta", 0.529, 2.303, 18.084], ["N", 0.837, 4.079, 19.311], ["Ta", 3.373, 7.525, 25.056], ["N", -0.273, 4.584, 23.925], ["Ta", -1.513, 6.503, 23.022], ["Si", 0.224, 6.395, 17.157], ["N", 1.298, 7.01, 21.138], ["Si", 4.482, 9.333, 17.3], ["Ta", 4.869, 6.759, 17.922], ["Si", -1.513, 4.487, 25.326], ["Ta", 0.697, 6.227, 25.009], ["Ta", 4.718, 3.562, 17.714], ["N", -0.646, 7.73, 24.313], ["Ta", 5.283, 2.969, 24.909], ["Ta", 7.859, 1.111, 24.872], ["Ta", -2.656, 8.908, 24.615], ["Si", 3.238, 4.677, 25.523], ["N", -0.785, 5.22, 21.381], ["N", -0.898, 8.078, 19.477], ["Ta", 2.344, 7.848, 17.662], ["Ta", 0.622, 9.174, 24.911], ["Ta", 2.108, 2.788, 20.575], ["Ta", 1.136, 5.128, 22.353], ["N", 6.023, 0.038, 18.993], ["Ta", 6.77, 1.58, 17.697], ["N", 4.161, 5.028, 19.041], ["N", 3.977, 1.903, 20.759], ["Si", 2.904, 1.674, 17.648]]}, "run_times": ["r²SCAN relaxation of a bulk crystal, in our DFT code (1 atoms): 5 s on 8 vCPUs (AMD EPYC).", "r²SCAN relaxation of the bulk crystals on their common plane lattice, in our DFT code (1 atoms): 9 s on 8 vCPUs (AMD EPYC).", "melting and quenching of the film with the learned potentials PET-MAD-XS and PET-MAD (180 atoms): 1,439 s on 16 vCPUs (AMD EPYC).", "r²SCAN relaxation of the stack, in our DFT code, 3 runs (180 atoms): 92 to 109 s each on one H200.", "r²SCAN single point, in our DFT code, 31 runs (60 to 180 atoms): 40 to 238 s each on one H200.", "search for the weakest rigid cut with the learned potentials PET-MAD-XS and PET-MAD, 3 runs (180 atoms): 114 to 229 s each on 16 vCPUs (AMD EPYC).", "r²SCAN relaxation of one of the parted halves, in our DFT code, 6 runs (61 to 119 atoms): 11 to 34 s each on one H200.", "PBEsol relaxation of a bulk crystal, in our DFT code (1 atoms): 5 s on 8 vCPUs (AMD EPYC).", "PBEsol single point, in our DFT code, 9 runs (60 to 180 atoms): 22 to 83 s each on one H200.", "RPBE relaxation of a bulk crystal, in our DFT code (1 atoms): 5 s on 8 vCPUs (AMD EPYC).", "RPBE single point, in our DFT code, 9 runs (60 to 180 atoms): 30 to 93 s each on one H200.", "r²SCAN transmission in our DFT code, 3 runs (300 atoms): 171 to 179 s each on one H200.", "PBEsol transmission in our DFT code (300 atoms): 184 s on one H200.", "LAK transmission in our DFT code (300 atoms): 200 s on one H200."]}